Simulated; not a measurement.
{"formula": "Ag2ZnGa5", "space_group": "C2/m", "property": "electric field gradients and quadrupole couplings", "method": {"name": "r²SCAN", "program": "dft", "known_error": "In our tests on 74 crystals, 83 quadrupole couplings of various elements lay typically 10% from the measured ones, and within 25% four times in five, though small ones can be far off."}, "notes": ["The gradients are for atoms at rest. Vzz is the tensor's principal value of largest size. A coupling is the size of eQVzz/h, for the isotope's tabulated quadrupole moment Q (Stone, IAEA, INDC(NDS)-0833, 2021). A site's number counts its element's sites in the structure's order."], "caution": "Some of these results are doubtful; see the notes after them.", "structure": {"cell": {"a": 9.065, "b": 6.029, "c": 5.578, "beta": 115.72}, "sites": [["Ag", "2a", 0, 0, 0], ["Ag", "2b", 0, 0.5, 0], ["Zn", "2c", 0, 0, 0.5], ["Ga", "2d", 0, 0.5, 0.5], ["Ga", "4e", 0.25, 0.25, 0], ["Ga", "4f", 0.25, 0.25, 0.5]], "relaxed_in": "r²SCAN", "starting_structure": "a calculated one from the Alexandria database"}, "values": {"sites": {"Ag1": {"Vzz_1e21_V_per_m2": -4.25, "asymmetry": 0.79}, "Ag2": {"Vzz_1e21_V_per_m2": -4.22, "asymmetry": 0.8}, "Zn": {"Vzz_1e21_V_per_m2": -3.45, "asymmetry": 0.1, "isotope": "67Zn", "quadrupole_coupling_size_MHz": 10.2, "highest_NQR_line_MHz": 3.05}, "Ga1": {"Vzz_1e21_V_per_m2": -5.38, "asymmetry": 0.09, "Vzz_axis": "at 39° to its shortest bond (to Ga)", "isotope": "69Ga", "quadrupole_coupling_size_MHz": 22.3, "highest_NQR_line_MHz": 11.1}, "Ga2": {"Vzz_1e21_V_per_m2": -6.41, "asymmetry": 0.48, "isotope": "69Ga", "quadrupole_coupling_size_MHz": 26.5, "highest_NQR_line_MHz": 13.8}, "Ga3": {"Vzz_1e21_V_per_m2": -7.02, "asymmetry": 0.4, "Vzz_axis": "at 37° to its shortest bond (to Zn)", "isotope": "69Ga", "quadrupole_coupling_size_MHz": 29.0, "highest_NQR_line_MHz": 14.9}}}, "ground_state": {"method": "r²SCAN", "program": "dft", "energy_above_hull_meV_per_atom": 108, "magnetic_order": "none"}, "notes_on_the_results": {"notes": ["By Löwdin's projections, Ga1's p orbital along the axis of Vzz holds 0.75 electrons, and the two across it 0.66 each on average; Ga2's p orbital along the axis of Vzz holds 0.89 electrons, and the two across it 0.68 each on average; Ga3's p orbital along the axis of Vzz holds 0.84 electrons, and the two across it 0.69 each on average. These counts move charge from anions to cations, so they compare only between sites with like neighbours, and to about 0.03 electron. In our tests such counts followed large changes of a gradient, but not always those of about 10%.", "At Ag1, Ag2 and Zn, a coarser mesh of k-points may change the gradient by up to a quarter, or by 0.04 × 10²¹ V/m² where it is small.", "Where the asymmetry is near 1, Vzz's sign and axis say little.", "The remaining notes are on the crystal's structure and ground state.", "The crystal's relaxation began in space group P-1 with 8 atoms in the primitive cell, and ended within 0.03 Å of the higher symmetry of space group C2/m."]}, "run_times": {"this_property": ["r²SCAN single point with electric field gradients, 2 runs (8 atoms): 27 s (1,400 k-points) and 62 s (3,094 k-points) on 16 vCPUs (AMD EPYC).", "r²SCAN single point (8 atoms, 640 k-points): 22 s on 16 vCPUs (AMD EPYC).", "Together these used 30 vCPU-minutes."]}}